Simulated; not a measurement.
{"formula": "Y4Ag3Au2", "space_group": "P-3m1", "property": "relaxed structure and formation energy", "method": {"name": "r²SCAN", "program": "our DFT code", "known_error": "On alloys and other crystals with few anions or none in our tests, it missed measured formation enthalpies by 0.05 eV per atom and volumes by 1.5% on average. Its competing phases and elements may have used any of our builds. Put on one zero, their energies agreed within 0.13 meV per atom in nine of ten, but about one magnetic run in fifty ended in another state."}, "notes": ["A learned potential took the relaxation's first steps, and DFT finished it. No distortion of lower symmetry was looked for, except any that an order of spins or orbitals brings, so the crystal may be unstable against one.", "The values with spin–orbit coupling rest on a further run, with no atom moved. All the others leave it out. In our tests on six compounds, our DFT code and VASP differed by 0.01 eV per atom on average in the coupling's effect on the formation energy.", "The hull is built from a list of measured and predicted phases of these elements, in the same method. Most of those were relaxed by a learned potential and then loosely by DFT, which in a few left the potential's cell as it was.", "In our tests the cohesive energies of 22 transition metals missed by 0.4 eV per atom on average, and a compound carries its elements' errors in proportion.", "The states at the Fermi level are averaged over about 0.1 eV.", "A label such as Y1 counts that element's sites, in the structure's order.", "The formation energy is relative to hcp Y (ferromagnetic in r²SCAN, unlike the real metal; the moments lower that metal by about 40 meV per Y atom), fcc Ag and fcc Au.", "Our list of phases has no other structure of this formula, so none was compared."], "structure": {"cell": {"a": 4.94, "c": 9.717}, "sites": [["Y", "2c", 0, 0, 0.3356], ["Y", "2d", "1/3", "2/3", 0.1166], ["Ag", "1a", 0, 0, 0], ["Ag", "2d", "1/3", "2/3", 0.5012], ["Au", "2d", "1/3", "2/3", 0.8105]], "relaxed_in": "r²SCAN", "before_relaxation": {"source": "a calculated one from the Alexandria database", "space_group": "P-3m1", "cell": {"a": 4.985, "c": 9.728}, "sites": [["Y", "2c", 0, 0, 0.3353], ["Y", "2d", "1/3", "2/3", 0.1162], ["Ag", "1a", 0, 0, 0], ["Ag", "2d", "1/3", "2/3", 0.4973], ["Au", "2d", "1/3", "2/3", 0.808]]}}, "values": {"formation_energy_eV_per_atom": -0.518, "energy_above_hull_meV_per_atom": 84, "cohesive_energy_eV_per_atom": 4.07, "band_gap_eV": 0.0, "states_at_fermi_level_per_eV_per_atom": 0.71, "unenhanced_sommerfeld_coefficient_mJ_per_K2_per_mol_of_atoms": 1.67, "density_g_per_cm3": 8.68, "volume_Å3_per_atom": 22.82, "magnetic_order": "none", "formation_energy_with_spin_orbit_eV_per_atom": -0.537, "band_gap_with_spin_orbit_eV": 0.0, "states_at_fermi_level_with_spin_orbit_per_eV_per_atom": 0.7, "dimensions_of_bonding": 3, "is_polar": false, "nearest_neighbours_Å": {"Ag–Ag": 2.85, "Y–Au": 2.94, "Y–Ag": 3.07}, "neighbours": {"Y1": "3 Au at 3.19 Å, 4 Y (1 at 3.19 and 3 at 3.56 Å) and 7 Ag (4 at 3.26 and 3 at 3.27 Å)", "Y2": "4 Au (3 at 2.94 and 1 at 2.98 Å), 4 Ag (3 at 3.07 and 1 at 3.74 Å) and 6 Y (3 at 3.56 and 3 at 3.64 Å)", "Ag1": "8 Y (6 at 3.07 and 2 at 3.26 Å) and 6 Au at 3.40 Å", "Ag2": "3 Ag at 2.85 Å, 1 Au at 3.00 Å and 7 Y (3 at 3.26, 3 at 3.27 and 1 at 3.74 Å)", "Au": "7 Y (3 at 2.94, 1 at 2.98 and 3 at 3.19 Å) and 4 Ag (1 at 3.00 and 3 at 3.40 Å)"}, "lowest_mixture_of_other_formulas": [{"formula": "YAu", "space_group": "Cmcm", "share_of_atoms": 0.444, "formation_energy_eV_per_atom": -0.957, "structure_is_from": "the Materials Project"}, {"formula": "YAg2", "space_group": "I4/mmm", "share_of_atoms": 0.333, "formation_energy_eV_per_atom": -0.315, "structure_is_from": "the Materials Project"}, {"formula": "YAg", "space_group": "Pm-3m", "share_of_atoms": 0.222, "formation_energy_eV_per_atom": -0.323, "structure_is_from": "the Materials Project"}], "energy_above_that_mixture_meV_per_atom": 84}, "notes_on_the_results": {"notes": ["No lower state came from starting with parallel or opposed spins."]}, "run_times": {"relaxation_and_ground_state": ["The learned potential PET-MAD, first guess at the structure, which DFT may not use (9 atoms): 8 s on 4 vCPUs (AMD EPYC).", "Our DFT code, r²SCAN single point, 8 runs (9 atoms): from 13 s (196 k-points, light settings) to 30 s (196 k-points, spin-polarised, light settings) on 4 vCPUs (Intel Xeon), summing to 2.5 min.", "Our DFT code, r²SCAN single point, 4 runs (18 atoms, spin-polarised, light settings): from 6 s (98 k-points) to 23 s (96 k-points) on 16 vCPUs, summing to 49 s.", "Our DFT code, r²SCAN relaxation (9 atoms, 243 k-points, 5 steps): 15 s on 16 vCPUs (Intel Xeon).", "Our DFT code, r²SCAN single point with band energies (9 atoms, 243 k-points, bands at 139 k-points): 27 s on 16 vCPUs (Intel Xeon).", "Our DFT code, r²SCAN single point with density of states (9 atoms, 108 k-points, 864-point k-mesh for the density of states): 19 s on 4 vCPUs (Intel Xeon).", "Our DFT code, r²SCAN+SOC single point with density of states (9 atoms, 108 k-points, 864-point k-mesh for the density of states): 28 s on 16 vCPUs (Intel Xeon).", "Together these used 44 vCPU-minutes."]}}